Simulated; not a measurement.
{"formula": "MgZn3S4", "space_group": "P-43m", "property": "lattice thermal conductivity", "of": {"temperature_K": 300}, "method": {"name": "the phonons' Boltzmann equation with three-phonon, four-phonon and isotope scattering, and wave-like tunnelling between branches, on forces from r²SCAN", "program": "The DFT code, phono3py 4.13 and FourPhonon 1.3, with our own scripts for the force constants", "known_error": "In our test of r²SCAN near 300 K on 44 crystals that are bonded in three dimensions, it lay typically 13% above single crystals' measured values and 50% above polycrystals', and one in ten was off by a factor of 2."}, "notes": ["Mg and Zn are ordered here on sites with like surroundings, over which a real sample may mix them at random. The conductivity is the ordered model's. Scattering by disorder is left out, so the disordered alloy's may be several times lower, above all where it mixes unlike masses.", "The conductivity is a mean over directions, for the perfect lattice as it is at 0 K, whether or not that survives to this temperature.", "The force constants were fitted to the forces in 78 randomly displaced supercells, with Born charges found by perturbation theory with r²SCAN.", "The strongest bonds set the cubic forces' share, which says little of a loosely held atom.", "The carriers' medians are weighted by the heat that each mode carries, and that of the free path needn't be the product of the other two. These medians follow whichever modes still carry the heat, so more scattering can raise them.", "Branches are counted from the lowest at each wavevector.", "The phonons' mesh has 1,331 wavevectors, and a listed mode's share of the heat is that of all its equivalent wavevectors together. The modes nearest Γ also stand for the longer waves that the mesh misses, so their shares, and those of the lowest frequencies, depend on the mesh.", "Tunnelling between branches is in the conductivity, and is left out of the shares of the heat and of the medians.", "The grains' walls are taken to scatter every phonon.", "Wavevectors q are in the reciprocal axes of the conventional cell.", "The remaining notes are on the crystal's structure and ground state.", "The gap in r²SCAN is typically 20 to 30% too narrow, by our tests."], "structure": {"cell": {"a": 5.458}, "sites": [["Mg", "1a", 0, 0, 0], ["Zn", "3c", 0, 0.5, 0.5], ["S", "4e", 0.2562, 0.2562, 0.2562]], "relaxed_in": "r²SCAN", "starting_structure": "a calculated one from the Materials Project"}, "values": {"conductivity_W_per_m_K": 19, "isotopically_pure_conductivity_W_per_m_K": 20, "conductivity_in_100_nm_grains_W_per_m_K": 6.5, "frequency_below_which_heat_is_carried_in_100_nm_grains_cm-1": {"50%": 65, "90%": 131}, "percent_of_heat_by_the_lowest_three_branches_in_100_nm_grains": 69, "lattice_thermal_diffusivity_mm2_per_s": 10, "isochoric_heat_capacity_MJ_per_m3_K": 1.82, "heat_carriers": {"median_free_path_nm": 280, "median_speed_km_per_s": 2.9, "median_lifetime_ps": 96, "percent_of_heat_capacity_that_carries_half_the_heat": 0.71}, "frequency_below_which_heat_is_carried_cm-1": {"50%": 47, "90%": 94}, "percent_of_heat_by_frequency_cm-1": {"0 to 20": 15, "20 to 40": 23, "40 to 60": 36, "60 to 80": 13, "80 to 100": 5, "100 to 120": 3, "120 to 140": 3, "over 140": 3}, "percent_of_heat_by_branch": {"1": 35, "2": 30, "3": 23, "4": 1, "5": 1, "6": 1, "7 to 24": 8}, "modes_that_carry_the_most_heat": [{"branch": 3, "at": "q = (1/11, 1/11, 0)", "equivalent_wavevectors": 12, "frequency_cm-1": 45, "speed_km_per_s": 5.5, "lifetime_ps": 120, "percent_of_heat": 7.3}, {"branch": 3, "at": "q = (1/11, 0, 0)", "equivalent_wavevectors": 6, "frequency_cm-1": 29, "speed_km_per_s": 5.2, "lifetime_ps": 220, "percent_of_heat": 6.5}, {"branch": 1, "at": "q = (1/11, 0, 0)", "equivalent_wavevectors": 6, "frequency_cm-1": 18, "speed_km_per_s": 3.3, "lifetime_ps": 510, "percent_of_heat": 6.1}, {"branch": 2, "at": "q = (1/11, 0, 0)", "equivalent_wavevectors": 6, "frequency_cm-1": 18, "speed_km_per_s": 3.3, "lifetime_ps": 510, "percent_of_heat": 6.1}, {"branch": 1, "at": "q = (2/11, 1/11, 0)", "equivalent_wavevectors": 24, "frequency_cm-1": 32, "speed_km_per_s": 3.1, "lifetime_ps": 130, "percent_of_heat": 3.8}, {"branch": 2, "at": "q = (2/11, 1/11, 0)", "equivalent_wavevectors": 24, "frequency_cm-1": 42, "speed_km_per_s": 3.1, "lifetime_ps": 89, "percent_of_heat": 2.6}, {"branch": 2, "at": "q = (2/11, 1/11, 1/11)", "equivalent_wavevectors": 24, "frequency_cm-1": 38, "speed_km_per_s": 2.7, "lifetime_ps": 120, "percent_of_heat": 2.5}, {"branch": 1, "at": "q = (1/11, 1/11, 0)", "equivalent_wavevectors": 12, "frequency_cm-1": 17, "speed_km_per_s": 2.2, "lifetime_ps": 260, "percent_of_heat": 2.4}], "heat_capacity_weighted_anharmonic_linewidth_percent_of_frequency": 1.3, "cubic_forces_at_classical_thermal_displacements_percent_of_harmonic": 20, "four_phonon_percent_of_heat_carrying_phonons_scattering": 12, "tunnelling_percent_of_conductivity": 1}, "ground_state": {"method": "r²SCAN", "program": "dft", "energy_above_hull_meV_per_atom": 19, "magnetic_order": "none"}, "notes_on_the_results": {"notes": ["The conductivity would be 13% higher without four-phonon scattering, and unchanged in the relaxation-time approximation.", "Our own correction for the longest sound waves, which phono3py's mesh samples poorly, gives 14% of the conductivity.", "Tunnelling isn't calculated again for the mean values without four-phonon scattering, with one isotope of each element and in grains, but is held at 0.23 W/(m K).", "By the fitted force constants, the lowest optical mode at Γ is 92 cm⁻¹, with 85% of its kinetic energy on Zn and 15% on S; and the lowest mode of the waves that double the cell, at R, is 70 cm⁻¹, with 75% of its kinetic energy on Zn and 25% on S.", "A separate calculation of its harmonic spectrum, by frozen waves, found no imaginary mode at its own wavevectors."]}, "run_times": {"this_property": ["Drawing of randomly displaced supercells: 1 s on 4 vCPUs (Intel Xeon).", "r²SCAN single point, 48 runs: from 8 s (40 atoms, 9 k-points) to 14 s (40 atoms, 12 k-points) on 16 vCPUs, summing to 8.4 min.", "r²SCAN single point, 34 runs: from 14 s (24 atoms, 9 k-points) to 26 s (32 atoms, 12 k-points) on 4 vCPUs (AMD EPYC), summing to 12 min.", "r²SCAN DFPT permittivity and Born charges with their ground state (8 atoms, 5×5×5 k-mesh, further k-points of its own for the field's response): 17 s on 4 vCPUs (AMD EPYC).", "phono3py and FourPhonon, phonon Boltzmann transport with three-phonon scattering and randomly sampled four-phonon processes, after a fit of force constants to given forces (8 atoms, 1,331 three-phonon q-points): 55 s on 16 vCPUs (Intel Xeon).", "Together these used 3.3 vCPU-hours."]}}